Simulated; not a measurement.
{"formula": "C16H16N2O5Zn", "space_group": "P-1", "property": "electric field gradients and quadrupole couplings", "method": {"name": "r²SCAN+rVV10", "program": "dft", "known_error": "In our tests on 74 crystals, 83 quadrupole couplings of various elements lay typically 10% from the measured ones, and within 25% four times in five, though small ones can be far off."}, "notes": ["The gradients are for atoms at rest. Vzz is the tensor's principal value of largest size. A coupling is the size of eQVzz/h, for the isotope's tabulated quadrupole moment Q (Stone, IAEA, INDC(NDS)-0833, 2021). A site's number counts its element's sites in the structure's order.", "Our tests had no ²H, and no ¹⁴N in a molecule. Where water or a CH₃, NH₃ or NH₄ group turns, a measured coupling is an average, and can be far smaller.", "The remaining notes are on the crystal's structure and ground state.", "The gap in r²SCAN+rVV10 is typically 20 to 30% too narrow, by our tests."], "caution": "Some of these results are doubtful; see the notes after them.", "structure": {"cell": {"a": 8.127, "b": 9.413, "c": 10.894, "alpha": 88.89, "beta": 109.54, "gamma": 103.2}, "sites": [["N", "2i", 0.1632, 0.0431, 0.3151], ["N", "2i", 0.1694, 0.7637, 0.1369], ["H", "2i", 0.0384, 0.282, 0.0384], ["H", "2i", 0.1265, 0.6013, 0.8521], ["H", "2i", 0.1553, 0.5747, 0.6225], ["H", "2i", 0.1484, 0.9759, 0.4934], ["H", "2i", 0.1929, 0.129, 0.1458], ["H", "2i", 0.2774, 0.221, 0.605], ["H", "2i", 0.299, 0.782, 0.6016], ["H", "2i", 0.3158, 0.8723, 0.7243], ["H", "2i", 0.3283, 0.3821, 0.2437], ["H", "2i", 0.3277, 0.5541, 0.4436], ["H", "2i", 0.39, 0.7997, 0.3058], ["H", "2i", 0.3979, 0.5377, 0.8613], ["H", "2i", 0.3959, 0.4794, 0.5959], ["H", "2i", 0.4048, 0.3495, 0.0281], ["H", "2i", 0.4434, 0.0529, 0.1089], ["H", "2i", 0.4285, 0.3178, 0.7885], ["Zn", "2i", 0.0203, 0.8523, 0.2178], ["C", "2i", 0.004, 0.6474, 0.3765], ["C", "2i", 0.0436, 0.4903, 0.5622], ["C", "2i", 0.0972, 0.7078, 0.013], ["C", "2i", 0.1887, 0.0692, 0.4415], ["C", "2i", 0.1889, 0.642, 0.9533], ["C", "2i", 0.2132, 0.1551, 0.2472], ["C", "2i", 0.2631, 0.2072, 0.5032], ["C", "2i", 0.2764, 0.0503, 0.9026], ["C", "2i", 0.288, 0.2959, 0.3027], ["C", "2i", 0.315, 0.325, 0.4338], ["C", "2i", 0.3365, 0.7524, 0.2064], ["C", "2i", 0.3632, 0.6315, 0.0241], ["C", "2i", 0.4017, 0.4759, 0.4972], ["C", "2i", 0.4353, 0.6862, 0.154], ["C", "2i", 0.4352, 0.0252, 0.0104], ["C", "2i", 0.473, 0.567, 0.9645], ["O", "2i", 0.1154, 0.3296, 0.7287], ["O", "2i", 0.153, 0.7361, 0.424], ["O", "2i", 0.1689, 0.1068, 0.9395], ["O", "2i", 0.2521, 0.0214, 0.7859], ["O", "2i", 0.3572, 0.7935, 0.6957]], "relaxed_in": "r²SCAN+rVV10", "starting_structure": "a measured one from the Crystallography Open Database"}, "values": {"sites": {"N1": {"Vzz_1e21_V_per_m2": -5.68, "asymmetry": 0.05, "Vzz_axis": "at 59° to its shortest bond (to C)", "isotope": "14N", "quadrupole_coupling_size_MHz": 2.81, "highest_NQR_line_MHz": 2.14}, "N2": {"Vzz_1e21_V_per_m2": -6.18, "asymmetry": 0.09, "Vzz_axis": "at 59° to its shortest bond (to C)", "isotope": "14N", "quadrupole_coupling_size_MHz": 3.05, "highest_NQR_line_MHz": 2.36}, "H1": {"Vzz_1e21_V_per_m2": 2.85, "asymmetry": 0.07, "isotope": "2H", "quadrupole_coupling_size_MHz": 0.197, "highest_NQR_line_MHz": 0.151}, "H2": {"Vzz_1e21_V_per_m2": 2.87, "asymmetry": 0.07, "isotope": "2H", "quadrupole_coupling_size_MHz": 0.199, "highest_NQR_line_MHz": 0.152}, "H3": {"Vzz_1e21_V_per_m2": 2.66, "asymmetry": 0.04, "isotope": "2H", "quadrupole_coupling_size_MHz": 0.184, "highest_NQR_line_MHz": 0.14}, "H4": {"Vzz_1e21_V_per_m2": 2.8, "asymmetry": 0.06, "isotope": "2H", "quadrupole_coupling_size_MHz": 0.194, "highest_NQR_line_MHz": 0.148}, "H5": {"Vzz_1e21_V_per_m2": 2.58, "asymmetry": 0.09, "isotope": "2H", "quadrupole_coupling_size_MHz": 0.178, "highest_NQR_line_MHz": 0.137}, "H6": {"Vzz_1e21_V_per_m2": 2.85, "asymmetry": 0.06, "isotope": "2H", "quadrupole_coupling_size_MHz": 0.197, "highest_NQR_line_MHz": 0.15}, "H7": {"Vzz_1e21_V_per_m2": 3.86, "asymmetry": 0.12, "isotope": "2H", "quadrupole_coupling_size_MHz": 0.267, "highest_NQR_line_MHz": 0.208}, "H8": {"Vzz_1e21_V_per_m2": 3.62, "asymmetry": 0.14, "isotope": "2H", "quadrupole_coupling_size_MHz": 0.25, "highest_NQR_line_MHz": 0.196}, "H9": {"Vzz_1e21_V_per_m2": 2.86, "asymmetry": 0.07, "isotope": "2H", "quadrupole_coupling_size_MHz": 0.198, "highest_NQR_line_MHz": 0.152}, "H10": {"Vzz_1e21_V_per_m2": 2.66, "asymmetry": 0.03, "isotope": "2H", "quadrupole_coupling_size_MHz": 0.184, "highest_NQR_line_MHz": 0.139}, "H11": {"Vzz_1e21_V_per_m2": 2.78, "asymmetry": 0.08, "isotope": "2H", "quadrupole_coupling_size_MHz": 0.192, "highest_NQR_line_MHz": 0.148}, "H12": {"Vzz_1e21_V_per_m2": 2.71, "asymmetry": 0.06, "isotope": "2H", "quadrupole_coupling_size_MHz": 0.187, "highest_NQR_line_MHz": 0.143}, "H13": {"Vzz_1e21_V_per_m2": 2.73, "asymmetry": 0.04, "isotope": "2H", "quadrupole_coupling_size_MHz": 0.189, "highest_NQR_line_MHz": 0.143}, "H14": {"Vzz_1e21_V_per_m2": 2.66, "asymmetry": 0.04, "isotope": "2H", "quadrupole_coupling_size_MHz": 0.184, "highest_NQR_line_MHz": 0.139}, "H15": {"Vzz_1e21_V_per_m2": 2.77, "asymmetry": 0.05, "isotope": "2H", "quadrupole_coupling_size_MHz": 0.192, "highest_NQR_line_MHz": 0.146}, "H16": {"Vzz_1e21_V_per_m2": 2.78, "asymmetry": 0.07, "isotope": "2H", "quadrupole_coupling_size_MHz": 0.192, "highest_NQR_line_MHz": 0.147}, "Zn": {"Vzz_1e21_V_per_m2": -3.76, "asymmetry": 0.79, "isotope": "67Zn", "quadrupole_coupling_size_MHz": 11.1, "highest_NQR_line_MHz": 3.04}, "C1": {"Vzz_1e21_V_per_m2": 3.73, "asymmetry": 0.39}, "C2": {"Vzz_1e21_V_per_m2": 3.49, "asymmetry": 0.47}, "C3": {"Vzz_1e21_V_per_m2": 3.0, "asymmetry": 0.84}, "C4": {"Vzz_1e21_V_per_m2": 3.15, "asymmetry": 0.87}, "C5": {"Vzz_1e21_V_per_m2": 2.85, "asymmetry": 0.05}, "C6": {"Vzz_1e21_V_per_m2": 3.21, "asymmetry": 0.88}, "C7": {"Vzz_1e21_V_per_m2": 2.82, "asymmetry": 0.06}, "C8": {"Vzz_1e21_V_per_m2": 3.62, "asymmetry": 0.42}, "C9": {"Vzz_1e21_V_per_m2": 2.64, "asymmetry": 0.17}, "C10": {"Vzz_1e21_V_per_m2": 3.97, "asymmetry": 0.16}, "C11": {"Vzz_1e21_V_per_m2": 3.05, "asymmetry": 0.89}, "C12": {"Vzz_1e21_V_per_m2": 4.13, "asymmetry": 0.12}, "C13": {"Vzz_1e21_V_per_m2": -0.97, "asymmetry": 0.85}, "C14": {"Vzz_1e21_V_per_m2": 2.87, "asymmetry": 0.01}, "C15": {"Vzz_1e21_V_per_m2": 3.38, "asymmetry": 0.51}, "C16": {"Vzz_1e21_V_per_m2": -1.1, "asymmetry": 0.69}, "O1": {"Vzz_1e21_V_per_m2": 9.5, "asymmetry": 0.98, "isotope": "17O", "quadrupole_coupling_size_MHz": 5.88, "highest_NQR_line_MHz": 1.56}, "O2": {"Vzz_1e21_V_per_m2": -12.3, "asymmetry": 0.48, "isotope": "17O", "quadrupole_coupling_size_MHz": 7.64, "highest_NQR_line_MHz": 2.2}, "O3": {"Vzz_1e21_V_per_m2": 10.2, "asymmetry": 0.93, "isotope": "17O", "quadrupole_coupling_size_MHz": 6.3, "highest_NQR_line_MHz": 1.69}, "O4": {"Vzz_1e21_V_per_m2": -12.9, "asymmetry": 0.4, "isotope": "17O", "quadrupole_coupling_size_MHz": 8.01, "highest_NQR_line_MHz": 2.33}, "O5": {"Vzz_1e21_V_per_m2": -13.9, "asymmetry": 0.85, "isotope": "17O", "quadrupole_coupling_size_MHz": 8.58, "highest_NQR_line_MHz": 2.33}}}, "ground_state": {"method": "r²SCAN+rVV10", "program": "dft", "energy_above_hull_meV_per_atom": 173, "magnetic_order": "none"}, "notes_on_the_results": {"notes": ["By Löwdin's projections, N1's p orbital along the axis of Vzz holds 1.57 electrons, and the two across it 1.21 each on average; N2's p orbital along the axis of Vzz holds 1.58 electrons, and the two across it 1.21 each on average. These counts move charge from anions to cations, so they compare only between sites with like neighbours, and to about 0.03 electron. In our tests such counts followed large changes of a gradient, but not always those of about 10%.", "Where the asymmetry is near 1, Vzz's sign and axis say little."]}, "run_times": {"this_property": ["r²SCAN+rVV10 single point with electric field gradients (80 atoms, 60 k-points): 43 s on 16 vCPUs (AMD EPYC).", "r²SCAN+rVV10 single point (80 atoms, 60 k-points): 72 s on 16 vCPUs (AMD EPYC).", "Together these used 31 vCPU-minutes."]}}